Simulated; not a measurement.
{"formula": "Ra2UZrO6", "space_group": "Fm-3m", "property": "magnetic ground state among collinear orders", "method": {"name": "r²SCAN+U (U = 1 eV on uranium)", "program": "dft", "known_error": "On oxides and halides of Ce and uranium we have tested it on only two measured magnets, which are too few to give its error."}, "notes": ["The moments are spins alone, and a site's is that within a sphere whose radius is about 0.4 of its atom's shortest bond.", "The values with spin–orbit coupling rest on a further run, with no atom moved and the spins started along c. All the others leave it out. A small change in an actinide's spin doesn't show that the coupling matters little.", "Nearly all the compounds of Ra from which the hull is built are copies of like elements' compounds, so a missing competing phase is likelier than usual.", "The moments on uranium are the spins alone, without the orbital moment, which opposes the spin and is usually as large or larger. The real moments on uranium, and their order, may be quite different, or they may vanish.", "In our tests on UO₂, CeO₂ and CeF₃, the gap in r²SCAN+U was about 1 to 3 eV too narrow (against the measured gaps in Chen and Kaltsoyannis, J. Phys. Chem. C 126, 11426, 2022; Lukens et al., Chemical Science, 2023; and Itoh et al., Journal of Luminescence, 2009).", "With spin–orbit coupling a gap in r²SCAN+U is usually too narrow, so it needn't be nearer the real one than the gap without."], "caution": "Some of these results are doubtful; see the notes after them.", "structure": {"cell": {"a": 8.736}, "sites": [["Ra", "8c", 0.25, 0.25, 0.25], ["U", "4a", 0, 0, 0], ["Zr", "4b", 0.5, 0.5, 0.5], ["O", "24e", 0.2581, 0, 0]], "relaxed_in": "r²SCAN+U (U = 1 eV on uranium)", "starting_structure": "a guess, made by putting other elements into another crystal's structure, with its cell estimated from like compounds, by learned potentials and a fit to DFT's volumes"}, "values": {"magnetic_order": "antiferromagnetic", "kind_of_order_is_decided_in_this_method": true, "net_moment_μB_per_formula_unit": 0.0, "site_moments_μB": {"U": [1.66, -1.66]}, "with_spin_orbit": {"sizes_of_spin_moments_μB": {"U": 1.56}}, "without_it_on_the_same_k_points": {"sizes_of_spin_moments_μB": {"U": 1.66}}, "list_of_orders": [{"order": "the ground state's order (spins opposed in none of the U–U pairs at 6.16 Å and all at 6.19 Å)", "energy_meV_per_magnetic_atom": -0.7}, {"order": "spins opposed in 2/3 of the U–U pairs at 6.16 Å and 2/3 at 6.19 Å", "energy_meV_per_magnetic_atom": -0.1}, {"order": "spins opposed in 2/3 of the U–U pairs at 6.16 Å and 1/3 at 6.19 Å", "energy_meV_per_magnetic_atom": 0.0}, {"order": "parallel spins", "energy_meV_per_magnetic_atom": 0}]}, "ground_state": {"method": "r²SCAN+U", "program": "dft", "energy_above_hull_meV_per_atom": 4}, "notes_on_the_results": {"notes": ["By their coarse meshes of k-points, the list's energies can be several meV off.", "The lowest orders that were compared lie within 1 meV per magnetic atom of each other, so in this method the crystal would order only below about 10 K, if at all, unless other pairs of spins couple more strongly.", "Spins are opposed in half of the U–U pairs at 6.18 Å and in all at 8.74 Å. The spins form alternating (111) layers, 5.0 Å apart. With its spins parallel, the net moment is 2.00 μB per formula unit, which counts the spin outside the spheres too.", "This is the lowest state found from five collinear starts. The list's distances and energies, per U, are from rougher runs with fewer k-points, on the structure relaxed from parallel spins. With the full k-points, and relaxed only where that promised a gain, this state lies 0.7 meV per U below parallel spins. Relaxing this order promised next to no gain, so its structure is the one to which the parallel start relaxed. The list leaves out the state without moments, which lies at +740.", "An order of the f orbitals strains the crystal by up to 0.5% and shifts atoms by up to 0.01 Å, which is averaged out in the structure that is given.", "The electrons with a U may settle in several states, and this is the lowest that a search found in this cell. The orbitals with a U have less symmetry than the starting structure, and the atoms were free to follow. A run that starts from free atoms' orbitals, with high parallel spins, ends instead in a metal. Before DFT's relaxation, which may have begun from a structure that a learned potential had relaxed, that lies 62 meV per atom above the lowest state that a search of the orbitals finds."]}}